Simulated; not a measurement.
{"title": "Co-reactant's ligand exchange, on β-Si₃N₄(0001) with 6.0 NH₂ and 6.0 NH per nm²: first GaMe₃ binds at N–H and loses Me as CH₄; and in this step NH₃ replaces the grafted group's Me with NH₂, releasing CH₄", "sort": "co-reactant's ligand exchange", "process": "Steps of this sort occur in a co-reactant's half-cycle of atomic layer deposition. These molecules and this surface are one of many combinations that were calculated for comparison, and need not be a working process.", "equation": "N–GaMe₂* + NH₃ → N–GaMe(NH₂)* + CH₄", "notation": "A star marks what is bound to the surface. The atoms before a grafted atom count the surface's hydrogens that its ligands have taken, and it may be bonded to more. Me is methyl.", "surface": "β-Si₃N₄(0001) with 6.0 NH₂ and 6.0 NH per nm², carrying the product of N–H* + GaMe₃ → N–GaMe₂* + CH₄. Its Ga atom is bonded to one N and one NH₂ of the face's own", "molecules": ["GaMe₃, trimethylgallium (TMGa)", "NH₃, ammonia", "CH₄, methane"], "series": [{"series": "on several surfaces: first GaMe₃ binds at X–H and loses Me as CH₄; and in this step NH₃ replaces the grafted group's Me with NH₂, releasing CH₄", "what_changes": "the surface", "here": "β-Si₃N₄(0001) with 6.0 NH₂ and 6.0 NH per nm²"}, {"series": "on β-Si₃N₄(0001) with 6.0 NH₂ and 6.0 NH per nm²: first MMe₃ binds at N–H and loses Me as CH₄; and in this step NH₃ replaces the grafted group's Me with NH₂, releasing CH₄", "what_changes": "the central atom M", "here": "Ga"}, {"series": "on β-Si₃N₄(0001) with 6.0 NH₂ and 6.0 NH per nm²: first GaL₃ binds at N–H and loses L as HL; and in this step NH₃ replaces the grafted group's L with NH₂, releasing HL", "what_changes": "the ligand L", "here": "Me"}, {"series": "on β-Si₃N₄(0001) with 6.0 NH₂ and 6.0 NH per nm²: first GaMe₃ binds at N–H and loses Me as CH₄; and in this step HY replaces the grafted group's Me with Y, releasing CH₄", "what_changes": "the molecule HY", "here": "NH₃"}, {"series": "on β-Si₃N₄(0001) with 6.0 NH₂ and 6.0 NH per nm²: first GaMe₃ binds at N–H and loses Me as CH₄; and in this step NH₃ replaces the grafted group's Me with NH₂, releasing CH₄, with or without a helper, whose own adsorption counts in energies from the gas", "what_changes": "the helping molecule", "here": "none"}, {"series": "on β-Si₃N₄(0001) with 6.0 NH₂ and 6.0 NH per nm²: NH₃ replaces one Me of grafted GaMe₃ after another", "what_changes": "the number of ligands already replaced", "here": 0}], "method": {"slab": "The slab was cut from the bulk crystal, with five atomic planes. Its lowest layers are held at the bulk's places, and their cut bonds are capped with H. Its top was annealed with the learned potential PET-MAD-S 1.6, and r²SCAN+rVV10 then chose among several forms. The cell has r²SCAN+rVV10's own lattice constants. The crystal's own narrow channels run straight through the slab, to its held back. For this record DFT relaxed all but the 60 held atoms of the slab's 167 (GaSi₄₅C₂H₅₀N₆₉), in a periodic cell of 13.16 by 13.16 Å at 120° (1.50 nm²) that is 25 Å high.", "dft": "Plane-wave PAW DFT in our DFT code, with a cutoff of 510 eV (around which the plane waves fade out), the Γ point alone, Gaussian smearing of 0.01 eV and a dipole correction. Each gas is one molecule in a box, at the same cutoff. Structures were converged on r²SCAN+rVV10's own forces, to 0.03 eV/Å unless a doubt says otherwise, by our optimiser, in which a learned potential only chooses the next point. Each energy is then a single point with a search for lower electronic states, magnetic ones included. The values in HSE06-D3(BJ), rev-vdW-DF2, RPBE and ωB97M-V are such single points on r²SCAN+rVV10's structures, and not those methods' own minima or saddles. RPBE has no dispersion term, so can put a state that dispersion binds, as it does a large adsorbed molecule, far too high.", "search": "Paths were searched with the potential PET-MAD (PET-MAD-S 1.6, learned from r²SCAN without spin), with D3(BJ) added. From 8 choices of reacting atoms it relaxed 209 poses with the bonds half made, tried to climb from 33 of them to saddles, and drove the bonds from 20 other starts, and found 31 paths, repeats included. The choices were of these sorts: at the grafted Ga, with the molecule's hydrogen going straight to the Me; at the grafted Ga, with the molecule's proton passed on by an NH₂ bonded to one Si; at the grafted Ga, with the molecule's proton passed on by an NH₂ bonded to one Ga and one Si. A second learned potential made 146 further searches for saddles and relaxed 200 poses of the adsorbed gas. 6 of the lowest paths were then tried in DFT. The record gives one that runs downhill from the gas if there is one, and otherwise the lowest, preferring those without side reactions. Each saddle has a negative curvature in DFT, and was followed down on both sides. A lower path, or another reaction altogether, may exist. Any barrier between the gas and the path's start wasn't searched for in DFT.", "clusters": "A value “on a cluster” is the slab's in ωB97M-V, plus the named method's less ωB97M-V's on C2H16GaN3Si, which is cut from each structure around the reacting atoms, with H on its 5 cut bonds. A gas is its own cluster. Those runs are our DFT code's, all-electron and scalar-relativistic, with the functionals in x2c-TZVPPall with added diffuse functions, and with no counterpoise correction. CCSD(T) is on restricted Hartree–Fock orbitals, with a frozen core and frozen natural orbitals, in x2c-TZVPPall, and MP2 adds the step to x2c-QZVPPall with diffuse functions, without extrapolating. Whatever the cluster leaves out, such as most of a molecule's binding by dispersion, stays the hybrid's. As a test of the cut, the change from r²SCAN+rVV10 to ωB97M-V in the barrier differs by 0.03 eV between cluster and slab, or 2% of that value.", "zero_point_terms": "They are harmonic, from the vibrations of 18 atoms at and around the reacting bonds, with all the others held. Each is for r²SCAN+rVV10's own states, and needn't suit a method whose value is between others.", "warnings": "The optimiser's points go through the program's interface for dynamics, which can warn of a trajectory's energy whenever the search jumps to an unrelated structure. A real change of electronic state at a given structure shows against its single point, and is then listed as a doubt."}, "known_errors": ["This sort of step missed our check against measurements. Against 4 measured apparent activation energies, of silanes with silica's OH and of water with Al–CH₃, with zero-point terms added, r²SCAN+rVV10 was off by 0.27 eV on average (31% of their mean size), and too low in 2. On the same structures the error was 0.26 eV (30%) in HSE06-D3(BJ), 0.28 eV (33%) in rev-vdW-DF2, 0.48 eV (56%) in RPBE. Of 5 differences over 0.3 eV between those cases, r²SCAN+rVV10 had the right sign in 3, and was off by 0.45 eV (55%) on average. One reference was measured in supercritical CO₂, and one is our slope through two measured rates. No barrier of a metal precursor, or on a nitride, was checked. As a rough test of energies, one molecule's ligand exchanges in r²SCAN+rVV10 released this share of a whole cycle's measured heat, which includes the film's condensation: 72% for Al₂O₃.", "In 97 random steps of this kind, searched with one potential, a second search with twice the tries found a path more than 0.1 eV lower, or one with no barrier, in 16, where barriers averaged 0.9 eV. Three slower ones hadn't ended, and neither search can find a mechanism that wasn't among its routes.", "On our structures, mostly of non-metals, VASP's single points repeated 133 of r²SCAN+rVV10's barriers to 0.008 eV on average (1% of their mean size), and 159 reaction energies to 0.012 eV (1%). A finer k-mesh moved such values by under 0.01 eV on average (under 1%), and by 0.17 eV at most.", "Energies are electronic ones, extrapolated to no smearing, with no zero-point, thermal or entropy terms and no spin–orbit coupling. They hold for this slab and coverage, and the slab's size wasn't varied for this case."], "reacting_bonds": {"site_and_mechanism": "at the grafted Ga, with the molecule's proton passed on by an NH₂ bonded to one Ga and one Si", "bonds_to_form": ["Ga159–N168", "H169–N133", "H136–C160"], "bonds_to_break": ["N168–H169", "N133–H136", "Ga159–C160"]}, "outcome": "Three saddles were found on the path.", "values": [{"quantity": "barrier", "definition": "The energy of saddle 1 less that of the adsorbed complex. It's the path's largest rise from a minimum to a later saddle. The path itself starts 0.24 eV above the latter, and no barrier between those two was calculated.", "eV": {"r²SCAN+rVV10": 1.62, "CCSD(T) on a cluster": 1.77, "HSE06-D3(BJ)": 1.69, "rev-vdW-DF2": 1.56, "RPBE": 1.5, "ωB97M-V": 1.74}, "agreement": "The slab's 4 methods with dispersion span 0.18 eV, or 11% of r²SCAN+rVV10's value.", "zero_point_term_to_add_eV": {"r²SCAN+rVV10": -0.18}}, {"quantity": "saddle's energy from the gas", "definition": "The energy of saddle 1 less that of the reactants apart. It's negative where the saddle lies below the gas's level.", "eV": {"r²SCAN+rVV10": 1.16, "CCSD(T) on a cluster": 1.34, "HSE06-D3(BJ)": 1.23, "rev-vdW-DF2": 1.13, "RPBE": 1.39, "ωB97M-V": 1.31}, "agreement": "The slab's 4 methods with dispersion agree on the sign, and span 0.18 eV, or 16% of r²SCAN+rVV10's value. RPBE, without dispersion, has the same sign as r²SCAN+rVV10.", "zero_point_term_to_add_eV": {"r²SCAN+rVV10": -0.1}}, {"quantity": "reverse barrier", "definition": "The energy of saddle 1 less that of intermediate 2. It's the largest such rise on the way back from the path's end.", "eV": {"r²SCAN+rVV10": 1.97, "CCSD(T) on a cluster": 2.13, "HSE06-D3(BJ)": 2.0, "rev-vdW-DF2": 1.9, "RPBE": 1.96, "ωB97M-V": 2.07}, "agreement": "The slab's 4 methods with dispersion span 0.17 eV, or 9% of r²SCAN+rVV10's value.", "zero_point_term_to_add_eV": {"r²SCAN+rVV10": -0.16}}, {"quantity": "adsorption energy", "definition": "The energy of the adsorbed complex less that of the reactants apart. It's negative where the gas binds, before it reacts. Only places near the reacting sites were searched.", "eV": {"r²SCAN+rVV10": -0.46, "CCSD(T) on a cluster": -0.43, "HSE06-D3(BJ)": -0.45, "rev-vdW-DF2": -0.42, "RPBE": -0.11, "ωB97M-V": -0.43}, "agreement": "The slab's 4 methods with dispersion agree on the sign, and span 0.04 eV, or 9% of r²SCAN+rVV10's value. RPBE, without dispersion, has the same sign as r²SCAN+rVV10.", "zero_point_term_to_add_eV": {"r²SCAN+rVV10": 0.08}}, {"quantity": "reaction energy", "definition": "The energy of the products apart less that of the reactants apart. It's negative where the step releases energy. The surface after was relaxed from this path's end, and may not be in its lowest form.", "eV": {"r²SCAN+rVV10": -0.6, "CCSD(T) on a cluster": -0.58, "HSE06-D3(BJ)": -0.56, "rev-vdW-DF2": -0.58, "RPBE": -0.57, "ωB97M-V": -0.56}, "agreement": "The slab's 4 methods with dispersion agree on the sign, and span 0.04 eV, or 7% of r²SCAN+rVV10's value. RPBE, without dispersion, has the same sign as r²SCAN+rVV10.", "zero_point_term_to_add_eV": {"r²SCAN+rVV10": 0.0}}, {"quantity": "reaction energy to the lowest product found", "definition": "The same equation's energy, to the lowest product of a separate search over sites and conformers, which a learned potential proposed and DFT relaxed. No path to that product was calculated. This case's series take this value. Its route or site, before it relaxed: at the grafted Ga, with the molecule's proton passed on by an NH₂ bonded to one Si. In it N152 is bonded to H155, H169 and Si93; Ga159 is bonded to N168, N101, C160 and N133; N168 is bonded to H170, H171 and Ga159; H169 is bonded to N152.", "eV": {"r²SCAN+rVV10": -0.89, "HSE06-D3(BJ)": -0.85, "rev-vdW-DF2": -0.85, "RPBE": -0.81, "ωB97M-V": -0.82}, "agreement": "The slab's 4 methods with dispersion agree on the sign, and span 0.07 eV, or 8% of r²SCAN+rVV10's value. RPBE, without dispersion, has the same sign as r²SCAN+rVV10."}, {"quantity": "reaction energy before anything leaves", "definition": "The energy of the path's end less that of the reactants apart.", "eV": {"r²SCAN+rVV10": -0.77, "CCSD(T) on a cluster": -0.75, "HSE06-D3(BJ)": -0.74, "rev-vdW-DF2": -0.72, "RPBE": -0.48, "ωB97M-V": -0.72}, "agreement": "The slab's 4 methods with dispersion agree on the sign, and span 0.05 eV, or 6% of r²SCAN+rVV10's value. RPBE, without dispersion, has the same sign as r²SCAN+rVV10.", "zero_point_term_to_add_eV": {"r²SCAN+rVV10": 0.04}}, {"quantity": "desorption energy of what leaves", "definition": "The energy of the products apart less that of the path's end. It includes the surface's relaxation afterwards, and no barrier to it was searched for.", "eV": {"r²SCAN+rVV10": 0.17, "CCSD(T) on a cluster": 0.17, "HSE06-D3(BJ)": 0.18, "rev-vdW-DF2": 0.14, "RPBE": -0.08, "ωB97M-V": 0.17}, "agreement": "The slab's 4 methods with dispersion agree on the sign, and span 0.04 eV, or 24% of r²SCAN+rVV10's value. RPBE, without dispersion, has the opposite sign to r²SCAN+rVV10.", "zero_point_term_to_add_eV": {"r²SCAN+rVV10": -0.04}}], "rate_constants": {"about": "log₁₀ of rates in s⁻¹ over one saddle at one site, by harmonic transition-state theory. Each takes its method's energies, and r²SCAN+rVV10's quantum vibrations of the atoms that the zero-point terms cover, with those under 50 cm⁻¹ raised to that. The spread is that of the methods with dispersion. It isn't the whole error, since tunnelling, other paths, anharmonic motion and the other atoms' entropy are left out. None is given where a barrier is too low for the theory, or from a molecule that the method binds by under 3kT. They haven't been checked against measurements, and aren't rates of growth or etching.", "tables": [{"of": "From the gas over saddle 1. It's for a free site and an ideal gas at 1 Torr, and holds while adsorbed molecules mostly desorb again. None is given where they would mostly fill the site.", "rates": [{"celsius": 100, "log10_per_second": {"r²SCAN+rVV10": -10.9, "CCSD(T) on a cluster": -13.3, "HSE06-D3(BJ)": -11.8, "rev-vdW-DF2": -10.4, "RPBE": -14.0, "ωB97M-V": -12.8}, "spread_in_decades": 2.9}, {"celsius": 200, "log10_per_second": {"r²SCAN+rVV10": -7.7, "CCSD(T) on a cluster": -9.6, "HSE06-D3(BJ)": -8.4, "rev-vdW-DF2": -7.4, "RPBE": -10.1, "ωB97M-V": -9.2}, "spread_in_decades": 2.2}, {"celsius": 300, "log10_per_second": {"r²SCAN+rVV10": -5.6, "CCSD(T) on a cluster": -7.2, "HSE06-D3(BJ)": -6.2, "rev-vdW-DF2": -5.3, "RPBE": -7.6, "ωB97M-V": -6.8}, "spread_in_decades": 1.9}, {"celsius": 400, "log10_per_second": {"r²SCAN+rVV10": -4.1, "CCSD(T) on a cluster": -5.4, "HSE06-D3(BJ)": -4.6, "rev-vdW-DF2": -3.8, "RPBE": -5.8, "ωB97M-V": -5.1}, "spread_in_decades": 1.6}]}, {"of": "From the adsorbed complex over saddle 1. The molecule can desorb instead, so this doesn't rank gases by how readily they react.", "rates": [{"celsius": 100, "log10_per_second": {"r²SCAN+rVV10": -6.1, "CCSD(T) on a cluster": -8.2, "HSE06-D3(BJ)": -7.0, "rev-vdW-DF2": -5.2, "RPBE": null, "ωB97M-V": -7.7}, "spread_in_decades": 3.0}, {"celsius": 200, "log10_per_second": {"r²SCAN+rVV10": -1.8, "CCSD(T) on a cluster": -3.5, "HSE06-D3(BJ)": -2.5, "rev-vdW-DF2": -1.2, "RPBE": null, "ωB97M-V": -3.1}, "spread_in_decades": 2.3}, {"celsius": 300, "log10_per_second": {"r²SCAN+rVV10": 1.0, "CCSD(T) on a cluster": -0.4, "HSE06-D3(BJ)": 0.4, "rev-vdW-DF2": 1.5, "RPBE": null, "ωB97M-V": -0.1}, "spread_in_decades": 1.9}, {"celsius": 400, "log10_per_second": {"r²SCAN+rVV10": 2.9, "CCSD(T) on a cluster": 1.8, "HSE06-D3(BJ)": 2.4, "rev-vdW-DF2": 3.4, "RPBE": null, "ωB97M-V": 2.0}, "spread_in_decades": 1.6}]}, {"of": "Backwards from intermediate 2 over saddle 1. The molecule can desorb instead, so this doesn't rank gases by how readily they react.", "rates": [{"celsius": 100, "log10_per_second": {"r²SCAN+rVV10": -12.0, "CCSD(T) on a cluster": -14.1, "HSE06-D3(BJ)": -12.4, "rev-vdW-DF2": -11.0, "RPBE": null, "ωB97M-V": -13.3}, "spread_in_decades": 3.1}, {"celsius": 200, "log10_per_second": {"r²SCAN+rVV10": -6.7, "CCSD(T) on a cluster": -8.4, "HSE06-D3(BJ)": -7.0, "rev-vdW-DF2": -5.9, "RPBE": null, "ωB97M-V": -7.8}, "spread_in_decades": 2.5}, {"celsius": 300, "log10_per_second": {"r²SCAN+rVV10": -3.3, "CCSD(T) on a cluster": -4.7, "HSE06-D3(BJ)": null, "rev-vdW-DF2": null, "RPBE": null, "ωB97M-V": -4.1}}]}]}, "notes": ["Where two minima follow each other on the path, the saddle between them wasn't located. They can differ in conformation or in bonding."], "states": {"about": "All of these are r²SCAN+rVV10's, unless a key names another method. An atom's number is its place in the cell, and a bonded neighbour is any atom within about 1.3 times the sum of the covalent radii, which at a saddle can be a mere contact. Energies count from the surface before the step, with any arriving gas far away. An imaginary wavenumber is from DFT's curvature along a direction that the optimiser's model gave, so its size is a lower limit. Stiff vibrations are the harmonic ones above 1300 cm⁻¹, of the atoms around the reacting bonds alone. A slab's gap and edges are those of the whole thin slab at its k-points, surface states and underside included, so they aren't the material's own. Where a molecule has no bound empty level, its LUMO is a state of its box. The dipole is the whole cell's, and is positive where its positive end is on top.", "in_order": [{"state": "the surface before the step", "is": "a minimum", "lengths_Å": {"H136–C160": 2.75, "N133–H136": 1.02, "Ga159–C160": 2.01}, "bonded_neighbours_Å": {"N133": "H136 1.02, H139 1.03, Si86 1.78, Ga159 2.07", "H136": "N133 1.02", "Ga159": "N101 1.97, N133 2.07, C164 1.98, C160 2.01", "C160": "H161 1.09, H163 1.09, H162 1.10, Ga159 2.01"}, "bader_charges_e": {"N133": -1.56, "H136": 0.38, "Ga159": 1.49, "C160": -0.39}, "gap_eV": {"r²SCAN+rVV10": 3.86, "HSE06-D3(BJ)": 4.39}, "band_edges_from_the_vacuum_eV": {"r²SCAN+rVV10": {"highest_filled": -4.62, "lowest_empty": -0.75}, "HSE06-D3(BJ)": {"highest_filled": -5.22, "lowest_empty": -0.83}}, "dipole_e_Å": 0.45}, {"state": "the arriving gas", "is": "a molecule of NH₃", "lengths_Å": {"N168–H169": 1.01}, "stiff_vibrations_per_cm": [1669, 1671, 3472, 3592, 3593], "bonded_neighbours_Å": {"N168": "H170 1.01, H169 1.01, H171 1.01", "H169": "N168 1.01"}, "bader_charges_e": {"N168": -1.05, "H169": 0.35}, "homo_lumo_gap_eV": {"r²SCAN+rVV10": 6.23, "HSE06-D3(BJ)": 6.76}}, {"state": "the adsorbed complex", "is": "a minimum off the path, the lowest that was found with the gas whole, which may lie at another site", "energy_eV": -0.46, "lengths_Å": {"N168–H169": 1.01, "N168–H136": 2.07, "H171–N151": 2.32}, "bonded_neighbours_Å": {"H136": "N133 1.03", "N151": "H154 1.01, H157 1.02, Si92 1.74", "N168": "H169 1.01, H170 1.01, H171 1.02", "H169": "N168 1.01", "H171": "N168 1.02"}, "bader_charges_e": {"H136": 0.44, "N151": -1.55, "N168": -1.1, "H169": 0.36, "H171": 0.4, "sum over the atoms from the gas": 0.01}, "gap_eV": {"r²SCAN+rVV10": 3.76, "HSE06-D3(BJ)": 4.27}, "dipole_e_Å": 0.57}, {"state": "the path's start", "is": "a minimum", "energy_eV": -0.21, "lengths_Å": {"Ga159–N168": 4.25, "H169–N133": 6.06, "H136–C160": 2.68, "N168–H169": 1.01, "N133–H136": 1.01, "Ga159–C160": 2.02}}, {"state": "saddle 1", "is": "a saddle", "energy_eV": 1.16, "lengths_Å": {"Ga159–N168": 4.26, "H169–N133": 5.79, "H136–C160": 1.43, "N168–H169": 1.01, "N133–H136": 1.31, "Ga159–C160": 2.39}, "angles_deg": {"H169–N168–Ga159": 92, "C160–Ga159–N168": 59, "N168–H169–N133": 87, "H136–N133–H169": 28, "N133–H136–C160": 164, "Ga159–C160–H136": 54}, "imaginary_wavenumber_per_cm": 1413, "bonded_neighbours_Å": {"N133": "H139 1.01, H136 1.31, Si86 1.72, Ga159 2.02", "H136": "N133 1.31, Ga159 1.92", "Ga159": "N101 1.90, N133 2.02, H136 1.92, C164 1.95, C160 2.39", "C160": "H161 1.09, H162 1.10, H163 1.10, Ga159 2.39", "N168": "H169 1.01, H170 1.01, H171 1.01", "H169": "N168 1.01"}, "bader_charges_e": {"N133": -1.71, "H136": 0.4, "Ga159": 1.56, "C160": -0.41, "N168": -1.07, "H169": 0.36}, "gap_eV": {"r²SCAN+rVV10": 3.55, "HSE06-D3(BJ)": 4.05}, "dipole_e_Å": 0.74}, {"state": "intermediate 1", "is": "a minimum", "energy_eV": -0.36, "lengths_Å": {"Ga159–N168": 4.16, "H169–N133": 5.38, "H136–C160": 1.09, "N168–H169": 1.01, "N133–H136": 2.64, "Ga159–C160": 3.98}}, {"state": "saddle 2", "is": "a saddle", "energy_eV": -0.25, "lengths_Å": {"Ga159–N168": 3.12, "H169–N133": 4.16, "H136–C160": 1.09, "N168–H169": 1.01, "N133–H136": 2.63, "Ga159–C160": 4.33}, "angles_deg": {"H169–N168–Ga159": 104, "C160–Ga159–N168": 54, "N168–H169–N133": 87, "H136–N133–H169": 38, "N133–H136–C160": 173, "Ga159–C160–H136": 24}, "imaginary_wavenumber_per_cm": 64, "bonded_neighbours_Å": {"N133": "H139 1.01, Si86 1.70, Ga159 1.87", "H136": "C160 1.09", "Ga159": "N133 1.87, N101 1.90, C164 1.96", "C160": "H161 1.09, H163 1.09, H162 1.09, H136 1.09", "N168": "H170 1.01, H169 1.01, H171 1.02", "H169": "N168 1.01"}, "bader_charges_e": {"N133": -1.75, "H136": 0.05, "Ga159": 1.54, "C160": -0.03, "N168": -1.07, "H169": 0.36}, "gap_eV": {"r²SCAN+rVV10": 3.47, "HSE06-D3(BJ)": 3.95}, "dipole_e_Å": 0.86}, {"state": "intermediate 2", "is": "a minimum", "energy_eV": -0.81, "lengths_Å": {"Ga159–N168": 2.09, "H169–N133": 2.62, "H136–C160": 1.09, "N168–H169": 1.01, "N133–H136": 2.62, "Ga159–C160": 4.98}, "bonded_neighbours_Å": {"N133": "H139 1.01, Si86 1.70, Ga159 1.90", "H136": "C160 1.09", "Ga159": "N133 1.90, N101 1.98, N168 2.09, C164 1.97", "C160": "H161 1.09, H163 1.09, H162 1.09, H136 1.09", "N168": "H170 1.01, H169 1.01, H171 1.05, Ga159 2.09", "H169": "N168 1.01"}, "bader_charges_e": {"N133": -1.78, "H136": 0.04, "Ga159": 1.59, "C160": -0.02, "N168": -1.2, "H169": 0.4}, "gap_eV": {"r²SCAN+rVV10": 3.54, "HSE06-D3(BJ)": 4.01}, "dipole_e_Å": 0.82}, {"state": "intermediate 3", "is": "a minimum", "energy_eV": -0.78, "lengths_Å": {"Ga159–N168": 2.09, "H169–N133": 3.71, "H136–C160": 1.09, "N168–H169": 1.01, "N133–H136": 6.49, "Ga159–C160": 5.8}}, {"state": "saddle 3", "is": "a saddle", "energy_eV": -0.08, "lengths_Å": {"Ga159–N168": 2.09, "H169–N133": 1.3, "H136–C160": 1.09, "N168–H169": 1.31, "N133–H136": 5.19, "Ga159–C160": 5.67}, "angles_deg": {"H169–N168–Ga159": 70, "C160–Ga159–N168": 21, "N168–H169–N133": 142, "H136–N133–H169": 36, "N133–H136–C160": 114, "Ga159–C160–H136": 55}, "imaginary_wavenumber_per_cm": 1250, "bonded_neighbours_Å": {"N133": "H139 1.01, H169 1.30, Si86 1.72, Ga159 2.01", "H136": "C160 1.09", "Ga159": "N101 1.92, N133 2.01, N168 2.09, C164 1.96", "C160": "H163 1.09, H161 1.09, H136 1.09, H162 1.09", "N168": "H171 1.01, H170 1.01, H169 1.31, Ga159 2.09", "H169": "N133 1.30, N168 1.31"}, "bader_charges_e": {"N133": -1.73, "H136": 0.02, "Ga159": 1.58, "C160": 0.0, "N168": -1.26, "H169": 0.51}, "gap_eV": {"r²SCAN+rVV10": 3.7, "HSE06-D3(BJ)": 4.18}, "dipole_e_Å": 0.67}, {"state": "the path's end", "is": "a minimum", "energy_eV": -0.77, "lengths_Å": {"Ga159–N168": 1.92, "H169–N133": 1.02, "H136–C160": 1.09, "N168–H169": 2.75, "N133–H136": 5.39, "Ga159–C160": 5.83}, "bonded_neighbours_Å": {"N133": "H169 1.02, H139 1.03, Si86 1.77, Ga159 2.09", "H136": "C160 1.09", "Ga159": "N168 1.92, N101 1.96, N133 2.09, C164 1.97", "C160": "H161 1.09, H162 1.09, H136 1.09, H163 1.09", "N168": "H170 1.01, H171 1.02, Ga159 1.92", "H169": "N133 1.02"}, "bader_charges_e": {"N133": -1.57, "H136": 0.03, "Ga159": 1.6, "C160": -0.01, "N168": -1.28, "H169": 0.38}, "gap_eV": {"r²SCAN+rVV10": 3.83, "HSE06-D3(BJ)": 4.34}, "dipole_e_Å": 0.47}, {"state": "the surface after the step", "is": "a minimum", "lengths_Å": {"Ga159–N168": 1.92, "H169–N133": 1.02, "N168–H169": 2.76}, "bonded_neighbours_Å": {"N133": "H169 1.02, H139 1.03, Si86 1.77, Ga159 2.09", "Ga159": "N168 1.92, N101 1.96, N133 2.09, C164 1.97", "N168": "H170 1.01, H171 1.01, Ga159 1.92", "H169": "N133 1.02"}, "bader_charges_e": {"N133": -1.57, "Ga159": 1.6, "N168": -1.28, "H169": 0.38}, "gap_eV": {"r²SCAN+rVV10": 3.84, "HSE06-D3(BJ)": 4.36}, "band_edges_from_the_vacuum_eV": {"r²SCAN+rVV10": {"highest_filled": -4.58, "lowest_empty": -0.75}, "HSE06-D3(BJ)": {"highest_filled": -5.18, "lowest_empty": -0.82}}, "dipole_e_Å": 0.48}, {"state": "the leaving gas", "is": "a molecule of CH₄", "lengths_Å": {"H136–C160": 1.09}, "bonded_neighbours_Å": {"H136": "C160 1.09", "C160": "H161 1.09, H162 1.09, H163 1.09, H136 1.09"}, "bader_charges_e": {"H136": 0.0, "C160": 0.02}, "homo_lumo_gap_eV": {"r²SCAN+rVV10": 9.74, "HSE06-D3(BJ)": 10.18}}]}, "structures": {"about": "Positions in Å of the reacting groups and the atoms that hold them, with the vacuum along +z. The slab is periodic in its plane, so two bonded atoms may be printed a cell apart. The minima and saddles are r²SCAN+rVV10's.", "the path's start": "Si86 1.55 9.85 12.97; N101 4.52 10.02 13.05; N133 2.04 8.92 14.39; H136 1.58 9.27 15.23; H139 1.80 7.94 14.25; Ga159 4.12 9.21 14.79; C160 3.72 10.45 16.33; H161 3.41 9.80 17.14; H162 2.90 11.15 16.14; H163 4.58 11.02 16.69; C164 4.59 7.57 15.80; N168 7.18 11.36 16.82; H169 6.68 11.06 17.65; H170 8.12 11.62 17.12; H171 6.73 12.21 16.50", "saddle 1": "Si86 1.53 9.81 13.00; N101 4.57 10.03 13.04; N133 2.06 8.99 14.42; H136 2.51 9.72 15.40; H139 1.66 8.08 14.58; Ga159 4.08 9.00 14.56; C160 3.33 10.38 16.37; H161 3.13 9.77 17.25; H162 2.75 11.30 16.44; H163 4.39 10.67 16.42; C164 4.60 7.66 15.89; N168 6.83 11.38 16.78; H169 6.33 11.22 17.64; H170 7.81 11.50 17.02; H171 6.51 12.27 16.41", "saddle 2": "Si86 1.54 9.81 13.03; N101 4.58 10.03 13.04; N133 2.11 9.08 14.45; H136 2.03 10.81 16.43; H139 1.66 8.21 14.73; Ga159 3.98 8.91 14.45; C160 1.93 11.43 17.32; H161 0.88 11.55 17.56; H162 2.37 12.41 17.16; H163 2.42 10.94 18.16; C164 4.43 7.67 15.90; N168 5.36 10.73 16.58; H169 4.58 11.13 17.09; H170 5.89 10.17 17.23; H171 5.96 11.51 16.30", "saddle 3": "Si86 1.52 9.80 13.00; N101 4.55 10.01 13.06; N133 1.98 8.94 14.42; H136 2.64 13.81 16.11; H139 1.60 8.01 14.48; Ga159 3.97 9.08 14.64; C160 2.48 13.92 17.18; H161 3.39 13.63 17.71; H162 1.65 13.30 17.51; H163 2.26 14.97 17.40; C164 4.58 7.73 15.93; N168 3.14 10.34 16.08; H169 2.20 9.67 15.47; H170 3.36 10.11 17.04; H171 2.92 11.33 16.03", "the path's end": "Si86 1.54 9.85 12.96; N101 4.51 10.00 13.06; N133 2.00 8.90 14.37; H136 2.74 13.93 16.16; H139 1.76 7.91 14.22; Ga159 4.04 9.15 14.76; C160 2.12 14.18 17.03; H161 2.65 14.89 17.66; H162 1.92 13.27 17.60; H163 1.18 14.61 16.70; C164 4.57 7.60 15.84; N168 3.83 10.48 16.13; H169 1.55 9.24 15.22; H170 3.83 10.05 17.05; H171 2.99 11.05 16.08"}, "run_times": ["search for the lowest product with the learned potential PET-MAD and D3(BJ), 2 runs (171 to 172 atoms): 514 to 801 s each on 16 vCPUs (AMD EPYC).", "first guesses at the step's saddles with the learned potential PET-MAD and D3(BJ), 2 runs (171 to 172 atoms): 570 to 708 s each on 16 vCPUs (AMD EPYC).", "relaxations with a learned potential, and not DFT, 3 runs (166 to 171 atoms): 22 to 59 s each on one shared H100.", "checks of the proposed structures with the learned potential PET-MAD and D3(BJ), 3 runs (171 to 172 atoms): 64 to 655 s each on 8 vCPUs (AMD EPYC, Intel Xeon).", "r²SCAN+rVV10 relaxation in our DFT code, with the learned potential PET-MAD choosing the steps, 15 runs (159 to 171 atoms): 33 to 161 s each on 16 vCPUs (AMD EPYC, Intel Xeon).", "r²SCAN+rVV10 single point in our DFT code, with a search for lower electronic states, 23 runs (159 to 171 atoms): 46 to 151 s each on 16 vCPUs (AMD EPYC, Intel Xeon).", "r²SCAN+rVV10 relaxation of a molecule in our DFT code, with the learned potential PET-MAD choosing the steps, 4 runs (4 to 13 atoms): 14 to 38 s each on 8 vCPUs (AMD EPYC, Intel Xeon).", "r²SCAN+rVV10 single point of a molecule in our DFT code, with a search for lower electronic states, 4 runs (4 to 13 atoms): 14 to 33 s each on 8 vCPUs (AMD EPYC, Intel Xeon).", "search for the step's paths with the learned potential PET-MAD and D3(BJ) (171 atoms): 16,205 s on 16 vCPUs (AMD EPYC).", "searches for saddles and their ends with a learned potential, and not DFT, 3 runs (171 atoms): 26 to 435 s each on one shared H100.", "turning groups about their bonds, with no energies: 3 s on 4 vCPUs (Intel Xeon).", "r²SCAN+rVV10 search for saddles and their ends in our DFT code, with the learned potential PET-MAD choosing the steps (171 atoms): 4,416 s on 16 vCPUs (AMD EPYC).", "rev-vdW-DF2 single point in our DFT code, with a search for lower electronic states, 2 runs (166 to 167 atoms): 53 to 56 s each on 16 vCPUs (AMD EPYC).", "RPBE single point in our DFT code, with a search for lower electronic states, 2 runs (166 to 167 atoms): 41 to 43 s each on 16 vCPUs (AMD EPYC).", "HSE06-D3(BJ) single point in our DFT code, with a search for lower electronic states, 2 runs (166 to 167 atoms): 13 to 14 s each on one H200.", "ωB97M-V single point in our DFT code, with a search for lower electronic states, 2 runs (166 to 167 atoms): 30 to 31 s each on one H200.", "rev-vdW-DF2 single point of a molecule in our DFT code, with a search for lower electronic states, 2 runs (4 to 5 atoms): 11 to 19 s each on 8 vCPUs (AMD EPYC).", "RPBE single point of a molecule in our DFT code, with a search for lower electronic states, 2 runs (4 to 5 atoms): 7 to 10 s each on 8 vCPUs (AMD EPYC).", "HSE06-D3(BJ) single point of a molecule in our DFT code, with a search for lower electronic states, 2 runs (4 to 5 atoms): 15 to 22 s each on 8 vCPUs (AMD EPYC).", "ωB97M-V single point of a molecule in our DFT code, with a search for lower electronic states, 2 runs (4 to 5 atoms): 38 to 63 s each on 8 vCPUs (AMD EPYC).", "rev-vdW-DF2 single points on 7 structures in our DFT code, with a search for lower electronic states (171 atoms): 492 s on 16 vCPUs (AMD EPYC).", "RPBE single points on 7 structures in our DFT code, with a search for lower electronic states (171 atoms): 253 s on 16 vCPUs (AMD EPYC).", "HSE06-D3(BJ) single points on 7 structures in our DFT code, with a search for lower electronic states (171 atoms): 85 s on one H200.", "ωB97M-V single points on 7 structures in our DFT code, with a search for lower electronic states (171 atoms): 196 s on one H200.", "r²SCAN+rVV10 force constants by finite differences in our DFT code, 8 runs (166 to 171 atoms): 860 to 1,252 s each on 16 vCPUs (AMD EPYC, Intel Xeon).", "r²SCAN+rVV10 force constants by finite differences in our DFT code, 2 runs (4 to 5 atoms): 47 to 108 s each on 8 vCPUs (AMD EPYC).", "single points of a molecule or a capped cluster in HSE06-D3(BJ), ωB97M-V, r²SCAN+rVV10, in a triple-zeta basis, in our DFT code, 10 runs (4 to 23 atoms): 4 to 25 s each on 8 vCPUs (AMD EPYC, Intel Xeon).", "CCSD(T) of a molecule or a capped cluster in a triple-zeta basis, with MP2 in a quadruple-zeta one, in our DFT code, 8 runs (18 to 23 atoms): 61 to 160 s each on 16 vCPUs (AMD EPYC, Intel Xeon).", "CCSD(T) of a molecule or a capped cluster in a triple-zeta basis, with MP2 in a quadruple-zeta one, in our DFT code, 2 runs (4 to 5 atoms): 5 to 7 s each on 8 vCPUs (AMD EPYC)."]}